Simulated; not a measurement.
{"formula": "CuAl2O4", "space_group": "Fd-3m", "property": "relaxed structure and ground state", "method": {"name": "SCAN", "program": "VASP 6.6.1", "in_general": "The crystal is relaxed with density functional theory in VASP, a plane-wave PAW code, using SCAN, a meta-GGA functional, with spin. DFT starts from a learned potential's guess (PET-MAD or PET-OMat) where that lies near the starting structure, and from the starting structure too where the guess goes far. A few collinear magnetic orders are tried wherever a moment survives, and the relaxation keeps the starting symmetry unless such an order lowers it. All this is at 0 K, for perfectly ordered crystals, without zero-point energy, spin–orbit coupling, a Hubbard U or long-range dispersion forces. VASP gives the energies, forces and stresses, and our own optimiser moves the atoms and the cell, with the stress corrected for the finite cutoff.", "caveats": ["It is calculated as a normal spinel, with all the Cu on the tetrahedral sites. Real samples are partly inverted."]}, "values": {"volume_Å3_per_atom": 9.36, "density_g_per_cm3": 4.6, "formation_energy_eV_per_atom": -2.571, "band_gap_eV": 0.5, "least_direct_gap_eV": 0.52, "magnetic_order": "antiferromagnetic", "net_spin_moment_μB_per_formula_unit": 0.0, "largest_atomic_spin_moment_μB": 0.7}, "structure": {"origin_choice": 2, "cell": {"a": 8.062}, "sites": [["Cu", "8a", 0.125, 0.125, 0.125], ["Al", "16d", 0.5, 0.5, 0.5], ["O", "32e", 0.2643, 0.2643, 0.2643]], "relaxed_in": "SCAN", "starting_structure": "a calculated one from the Materials Project", "before_relaxation": {"space_group": "Fd-3m", "origin_choice": 2, "cell": {"a": 8.062}, "sites": [["Cu", "8a", 0.125, 0.125, 0.125], ["Al", "16d", 0.5, 0.5, 0.5], ["O", "32e", 0.2645, 0.2645, 0.2645]]}}, "notes_on_the_results": {"notes": ["Relaxed CuAl₂O₄: space group Fd-3m, 14 atoms in the primitive cell, 9.36 Å³ per atom, 4.60 g/cm³", "Neighbours: Cu has 4 O at 1.95 Å [CuO₄ tetrahedron]. Al has 6 O at 1.91 Å [AlO₆ octahedron, angles 83 to 97°]. O has 3 Al at 1.91 Å and 1 Cu at 1.95 Å. The shortest Al–Al distance is 2.85 Å, Cu–Al 3.34 Å and Cu–Cu 3.49 Å.", "Formation energy: −2.571 eV per atom, from fcc Cu (space group Fm-3m), fcc Al (space group Fm-3m) and O₂ molecules.", "Magnetism: undecided, since the lowest states are too close to rank with confidence. One has a net moment of 1.0 μB per formula unit, and the results here are for another, which is antiferromagnetic, with no net moment. Spins are opposed in 1/4 of the Cu–Cu pairs at 3.49 Å. The spins form (111) layers 1.2 to 3.5 Å apart, two up and two down. The moments within atomic spheres, whose radii are about 0.4 of each atom's shortest bond and so grow with it, are Cu ±0.70; O ±0.10 and ±0.01 μB.", "This is the lowest state found from 20 collinear starts. On one structure close to the final one, rougher runs with fewer k-points give the states these energies in meV per Cu, by the share of Cu–Cu pairs that are opposed: this order (all at 3.43 Å and none at 3.51 Å), −7.9; none at 3.43 Å and all at 3.51 Å, −4.8; all at 3.43 Å and 2/3 at 3.51 Å, −3.3; all at 3.43 Å and all at 3.51 Å, −2.9; parallel, 0. With each relaxed and with the full k-points, this state lies 4.0 meV per Cu below parallel spins. The list leaves out further states, from −0.1 up.", "The starting symmetry leaves electrons in a partly filled degenerate level, so strains that split it were tried too, and led to this state.", "Parallel spins gain 190 meV per Cu on leaving the crystal's symmetry, under which the electrons share a degenerate level's orbitals equally. That comes from filling some of those orbitals rather than others, together with the distortion, and mostly from the filling if the atoms hardly move. The comparison of the orders allows for it.", "That distortion strains the crystal by up to 1.8% and shifts atoms by up to 0.05 Å, which is averaged out in the structure above. Before that averaging, Cu has 4 O (1 at 1.87 and 3 at 1.97 Å).", "Band gap (SCAN): 0.50 eV, indirect. The least direct gap is 0.52 eV. That is in the zone of the magnetic cell, which is twice as large as the crystal's primitive cell and folds its bands."]}, "run_times": {"this_calculation": ["VASP, SCAN single point, 21 runs (light settings): from 60 s (14 atoms, 5×5×5 k-mesh) to 15 min (28 atoms, 64 k-points, spin-polarised) on 4 vCPUs (Intel Xeon), summing to 1.9 h.", "VASP, SCAN single point, 6 runs (spin-polarised): from 3.5 min (14 atoms, 7×7×7 k-mesh) to 13 min (28 atoms, 64 k-points, light settings) on 16 vCPUs (AMD EPYC), summing to 56 min.", "The learned potential PET-OMat, finite-difference Hessian to precondition DFT's relaxation, 4 runs: from 10 s (14 atoms) to 14 s (28 atoms) on 4 vCPUs (AMD EPYC), summing to 50 s.", "VASP, SCAN relaxation, 4 runs (spin-polarised): from 8.7 min (14 atoms, 6×6×6 k-mesh, 3 steps) to 55 min (28 atoms, 32 k-points, 5 steps) on 16 vCPUs (AMD EPYC), summing to 95 min.", "VASP, SCAN single point with band energies (28 atoms, 108 k-points, bands at 84 k-points, spin-polarised): 20 min on 16 vCPUs (AMD EPYC).", "Together these used 53 vCPU-hours."]}}